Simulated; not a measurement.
{"formula": "Ca2MgIn2", "space_group": "P4/mbm", "property": "electric field gradients and quadrupole couplings", "method": {"name": "r²SCAN", "program": "dft", "known_error": "In our tests on 74 crystals, 83 quadrupole couplings of various elements lay typically 10% from the measured ones, and within 25% four times in five, though small ones can be far off."}, "notes": ["The gradients are for atoms at rest. Vzz is the tensor's principal value of largest size. A coupling is the size of eQVzz/h, for the isotope's tabulated quadrupole moment Q (Stone, IAEA, INDC(NDS)-0833, 2021).", "Spin–orbit coupling is left out, which can move the gradients at and beside In. In our tests it moved some heavy elements' by next to nothing, and Bi's in Bi₂Se₃ by over half."], "caution": "Some of these results are doubtful; see the notes after them.", "values": {"sites": {"Ca": {"Vzz_1e21_V_per_m2": 1.63, "asymmetry": 0.26, "isotope": "43Ca", "quadrupole_coupling_size_MHz": 1.61, "highest_NQR_line_MHz": 0.343}, "Mg": {"Vzz_1e21_V_per_m2": 1.76, "asymmetry": 0.0, "isotope": "25Mg", "quadrupole_coupling_size_MHz": 8.48, "highest_NQR_line_MHz": 2.55}, "In": {"Vzz_1e21_V_per_m2": -8.74, "asymmetry": 0.46, "Vzz_axis": "along c", "isotope": "115In", "quadrupole_coupling_size_MHz": 163, "highest_NQR_line_MHz": 26.7}}}, "structure": {"cell": {"a": 7.749, "c": 4.878}, "sites": [["Ca", "4g", 0.1678, 0.6678, 0], ["Mg", "2b", 0, 0, 0.5], ["In", "4h", 0.3659, 0.8659, 0.5]], "relaxed_in": "r²SCAN", "starting_structure": "a calculated one from the Alexandria database"}, "ground_state": {"method": "r²SCAN", "program": "dft", "energy_above_hull_meV_per_atom": 66, "magnetic_order": "none"}, "notes_on_the_results": {"notes": ["By Löwdin's projections, In's p orbital along the axis of Vzz holds 1.10 electrons, and the two across it 0.87 each on average. These counts move charge from anions to cations, so they compare only between sites with like neighbours, and to about 0.03 electron. In our tests such counts followed large changes of a gradient, but not always those of about 10%.", "At Ca and Mg, a coarser mesh of k-points may change the gradient by up to a quarter, or by 0.04 × 10²¹ V/m² where it is small."]}, "run_times": {"this_property": ["r²SCAN single point with electric field gradients, 2 runs (10 atoms): 11 s (648 k-points) and 24 s (1,408 k-points) on 16 vCPUs (Intel Xeon).", "r²SCAN single point (10 atoms, 300 k-points): 34 s on 4 vCPUs (Intel Xeon).", "Together these used 12 vCPU-minutes."]}}